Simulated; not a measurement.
{"formula": "Sc12Ni6Ag", "space_group": "Im-3", "property": "electric field gradients and quadrupole couplings", "method": {"name": "r²SCAN", "program": "our DFT code", "known_error": "In our tests on 74 crystals, none a known magnet or with a U, 83 quadrupole couplings lay typically 10% from the measured ones, but small ones can be far off, and in four salts with nearly degenerate d orbitals Fe's Mössbauer splittings were mostly 1.6 to 3 times too large."}, "notes": ["The gradients are for atoms at rest. Vzz is the tensor's principal value of largest size. A coupling is the size of eQVzz/h, for the isotope's tabulated quadrupole moment Q (Stone, IAEA, INDC(NDS)-0833, 2021).", "The gradient at Ni is less sure than the known error says. In our repeats of gradients over 0.3 × 10²¹ V/m² that passed our other checks, our DFT code's and VASP's sizes differed by over a quarter at 17 of 48 sites of Ni and 12 of 44 of Ir, against 4% of all others.", "The gradients are those of the magnetic state, whose order, uneven filling of the orbitals or slight distortion can give a site a gradient or an asymmetry that the structure's symmetry forbids. Where it makes a site's atoms differ, the largest is given. An NQR line leaves out the hyperfine field of that order, which would split it."], "caution": "Some of these results are doubtful; see the notes after them.", "structure": {"cell": {"a": 8.982}, "sites": [["Sc", "24g", 0, 0.1866, 0.2979], ["Ni", "12e", 0.1312, 0, 0.5], ["Ag", "2a", 0, 0, 0]], "relaxed_in": "r²SCAN", "starting_structure": "a calculated one from the Alexandria database"}, "values": {"sites": {"Sc": {"Vzz_1e21_V_per_m2": -1.58, "asymmetry": 0.38, "Vzz_axis": "at 86° to its shortest bond (to Ni)", "isotope": "45Sc", "quadrupole_coupling_size_MHz": 8.42, "highest_NQR_line_MHz": 1.78}, "Ni": {"Vzz_1e21_V_per_m2": -7.23, "asymmetry": 0.86, "isotope": "61Ni", "quadrupole_coupling_size_MHz": 28.3, "highest_NQR_line_MHz": 15.8}, "Ag": {"Vzz_1e21_V_per_m2": 0.0}}}, "ground_state": {"method": "r²SCAN", "program": "our DFT code", "energy_above_hull_meV_per_atom": 41, "magnetic_order": "ferromagnetic", "kind_of_order_is_decided_in_this_method": false}, "notes_on_the_results": {"notes": ["At Ni, a coarser mesh of k-points may change the gradient by up to a quarter, or by 0.04 × 10²¹ V/m² where it is small.", "Where the asymmetry is near 1, Vzz's sign and axis say little.", "The remaining notes are on the crystal's structure and ground state.", "The magnetic order is undecided, since a rougher run with opposed spins, which are slight within the atomic spheres, ended near or below parallel spins and wasn't followed up. DFT often gives a metal weak moments that the real one lacks, so this one's may not be real."]}, "run_times": {"this_property": ["Our DFT code, r²SCAN single point with electric field gradients, 2 runs (19 atoms, spin-polarised): 51 s (256 k-points) and 67 s (8×8×8 k-mesh) on 16 vCPUs (Intel Xeon)."]}}